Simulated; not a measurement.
{"formula": "FrK2H3", "space_group": "P-3m1", "property": "electric field gradients and quadrupole couplings", "method": {"name": "r²SCAN+rVV10", "program": "dft", "known_error": "In our tests on 74 crystals, 83 quadrupole couplings of various elements lay typically 10% from the measured ones, and within 25% four times in five, though small ones can be far off."}, "notes": ["The gradients are for atoms at rest. Vzz is the tensor's principal value of largest size. A coupling is the size of eQVzz/h, for the isotope's tabulated quadrupole moment Q (Stone, IAEA, INDC(NDS)-0833, 2021). A site's number counts its element's sites in the structure's order.", "We haven't compared a gradient at Fr with measurement, so the known error doesn't cover it.", "Our tests had no ²H.", "The values leave out spin–orbit coupling.", "The remaining notes are on the crystal's structure and ground state.", "Nearly all the compounds of Fr from which the hull is built are copies of like elements' compounds, so a missing competing phase is likelier than usual.", "The gap in r²SCAN+rVV10 is typically 20 to 30% too narrow, by our tests."], "structure": {"cell": {"a": 4.143, "c": 10.304}, "sites": [["Fr", "1a", 0, 0, 0], ["K", "2d", "1/3", "2/3", 0.3472], ["H", "1b", 0, 0, 0.5], ["H", "2d", "1/3", "2/3", 0.8031]], "relaxed_in": "r²SCAN+rVV10", "starting_structure": "a guess, made by putting other elements into another crystal's structure, with its cell estimated from like compounds, by learned potentials and a fit to DFT's volumes"}, "values": {"sites": {"Fr": {"Vzz_1e21_V_per_m2": -26.9, "asymmetry": 0.0}, "K": {"Vzz_1e21_V_per_m2": 0.91, "asymmetry": 0.0, "Vzz_axis": "along c", "isotope": "39K", "quadrupole_coupling_size_MHz": 1.32, "highest_NQR_line_MHz": 0.661}, "H1": {"Vzz_1e21_V_per_m2": -0.015, "asymmetry": 0.0, "isotope": "2H", "quadrupole_coupling_size_MHz": 0.0011, "highest_NQR_line_MHz": 0.0008}, "H2": {"Vzz_1e21_V_per_m2": 0.008, "asymmetry": 0.0, "isotope": "2H", "quadrupole_coupling_size_MHz": 0.0005, "highest_NQR_line_MHz": 0.0004}}}, "ground_state": {"method": "r²SCAN+rVV10", "program": "dft", "energy_above_hull_meV_per_atom": 19, "magnetic_order": "none"}, "run_times": {"this_property": ["r²SCAN+rVV10 single point with electric field gradients (6 atoms, 243 k-points): 9 s on 4 vCPUs (Intel Xeon)."]}}